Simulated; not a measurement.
{"formula": "K2CaEuSb2", "space_group": "P-4m2", "property": "band gap", "method": {"name": "HSE06, without phonons or spin–orbit coupling", "program": "our DFT code", "known_error": "In our tests on three rock-salt chalcogenides of divalent europium, HSE06's gap was 1 to 1.5 eV narrower than the measured one, and we have no test on its other compounds."}, "notes": ["Whether the gap is direct is judged in the zone of the magnetic cell, which is twice as large as the crystal's primitive cell and folds its bands.", "With divalent europium this gap depends on the code: VASP's is usually about 0.3 eV narrower than our DFT code's.", "HSE06 with spin–orbit coupling isn't set up here for magnets.", "Spin–orbit coupling, which is left out, may change this gap.", "The remaining notes are on the crystal's structure and ground state.", "r²SCAN can make the volume of a compound of divalent Eu 5% too small.", "r²SCAN puts europium's filled 4f states too high, so the real gap may be much wider than r²SCAN's.", "The ground state's two gaps alone don't show whether spin–orbit coupling has inverted the bands.", "r²SCAN+rVV10 can choose the wrong magnetic order, or give one to a crystal that really has none."], "structure": {"cell": {"a": 5.359, "c": 8.304}, "sites": [["K", "2g", 0, 0.5, 0.3691], ["Ca", "1a", 0, 0, 0], ["Eu", "1b", 0.5, 0.5, 0], ["Sb", "2g", 0, 0.5, 0.7909]], "relaxed_in": "r²SCAN+rVV10", "starting_structure": "a calculated one from the Open Quantum Materials Database"}, "values": {"band_gap_eV": 1.85, "gap_type": "direct", "least_direct_gap_eV": 1.85, "band_gap_with_spin_orbit_eV": null}, "ground_state": {"method": "r²SCAN+rVV10", "program": "our DFT code", "energy_above_hull_meV_per_atom": 36, "band_gap_eV": 0.39, "band_gap_with_spin_orbit_eV": 0.12, "magnetic_order": "antiferromagnetic"}, "run_times": {"this_property": ["Our DFT code, HSE06 single point with band energies (12 atoms, 16 k-points, bands at 3 k-points, spin-polarised): 56 s on 16 vCPUs (Intel Xeon)."]}}